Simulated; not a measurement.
{"formula": "TaNbS", "space_group": "P4/nmm", "property": "optical response and colour of a metal", "method": {"name": "r²SCAN", "program": "dft", "known_error": "In our tests on 21 metals, its reflectance near 633 nm missed the measured one by 4 percentage points in the median, but by 19 to 28 in copper, TiN and AuAl₂, and in an earlier test by 38 in VN."}, "notes": ["The spectrum is that of independent particles, without local fields or spin–orbit coupling. The free electrons' damping isn't calculated, but taken as 0.1 eV. The transitions between bands are smeared by 0.1 eV, and their lifetimes, which would smooth peaks and dips, are left out.", "A reflectance is a flat surface's at normal incidence, and the colour is that of its mirror reflection in daylight. They and ε are means over polarisations. The film is free-standing and has that mean ε, and the sunlight is AM1.5G. The sphere is far smaller than the wavelength, and a value for a range is a mean over photon energy.", "Local fields would change ε most for light polarised perpendicular to its layers.", "The lowest plasmon is taken as the first energy at which ε₁ rises through zero with an ε₂ under 2, or under 5 if that zero is sharp. The strongest peak of energy loss can lie far higher. Over 8 eV ε₁ often grazes zero, so the plasmon can be many eV wide, and another zero could have counted. Its energy hasn't been tested against measurement."], "structure": {"origin_choice": 2, "cell": {"a": 3.33, "c": 9.358}, "sites": [["Ta", "2c", 0.25, 0.25, 0.0838], ["Nb", "2c", 0.25, 0.25, 0.7306], ["S", "2c", 0.25, 0.25, 0.3689]], "relaxed_in": "r²SCAN", "starting_structure": "a calculated one from the Open Quantum Materials Database"}, "values": {"unscreened_plasma_energy_of_free_electrons_eV": 3.33, "least_unscreened_plasma_energy_over_polarisations_eV": 2.19, "polarisation_of_plasmon_and_onset": "across c", "lowest_plasmon_eV": 22.14, "interband_onset_eV": null, "reflectance_percent": {"450 nm": 44, "550 nm": 52, "633 nm": 56, "650 nm": 57}, "permittivity_at_633_nm": {"ε1": -3.1, "ε2": 17}, "interband_ε2": {"0.5 eV": 85, "0.75 eV": 56, "1 eV": 46, "1.25 eV": 36, "1.5 eV": 26, "2 eV": 17, "3 eV": 13, "5 eV": 10}, "plasmonic_quality_−ε1/ε2_at_633_nm": 0.18, "colour_CIELAB": {"L*": 77, "a*": 0, "b*": 8, "C*": 8}, "sunlight_absorbed_by_an_opaque_piece_percent": 41, "daylight_through_a_10_nm_film_percent": 28, "width_of_hyperbolic_range_eV": 0.0, "absorption_of_a_small_sphere_in_water_um2_per_um3": {"400 to 700 nm": 16, "700 to 1350 nm": 4.4}, "mean_interband_ε2_from_800_to_2500_nm": 46}, "ground_state": {"method": "r²SCAN", "program": "dft", "energy_above_hull_meV_per_atom": 9, "magnetic_order": "none"}, "notes_on_the_results": {"notes": ["The free electrons' plasma energy is 3.33 eV (3.8 across c and 2.2 along c). The plasmon is given for light polarised across c, where the crystal conducts best. That polarisation's ε₁ first rises through zero at 2.72 eV, but with an ε₂ of 12 that is too damped to count as a plasmon. The lowest zero that is sharp, or has little loss, is the plasmon at 22.14 eV.", "Up to 8 eV, the mean ε₂ of the transitions between bands has a local peak of 13 at 5.4 eV. For light polarised across c, the ε₂ of the transitions between bands is already over 1 at 0.3 eV, the lowest energy that is looked at, so no onset is given. A clear window, in which it stays under 1 just above the plasmon, is looked for only where the plasmon lies under 5 eV.", "At 633 nm, by axis, ε is −6.6 + 18i across c and 3.7 + 16i along c. Depending on the polarisation, it reflects 60% across c and 47% along c, a contrast of 13 points.", "The absorption of a small sphere of it in water has no strong, clear peak between 0.5 and 5 eV, but rises to 42 μm² per μm³ by 5 eV. The sphere's plasmon needs ε₁ near −3.5 and a small ε₂.", "From 0.48 eV to 2.71 eV, ε₁ is negative for one polarisation and positive for another, and that is the widest of several such stretches. But to count as hyperbolic it has to be larger in size than ε₂ in both, and no such range is 0.05 eV wide. Within that stretch it comes nearest at 0.64 eV, where ε is −36 + 84i across c and 15 + 34i along c."]}, "run_times": {"this_property": ["r²SCAN single point with independent-particle optics (6 atoms, 588 k-points, 52 empty bands, k·p interpolation between the k-points): 11 min on 4 vCPUs (AMD EPYC)."]}}